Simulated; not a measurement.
{"formula": "HfTaAlC", "space_group": "P-6m2", "property": "plasma frequency and Fermi velocity", "method": {"name": "r²SCAN", "program": "The DFT code and BoltzTraP2 26.3.1", "known_error": "In our tests on 28 metals, its plasma frequencies missed the measured ones by 13% in the median and were mostly too high, most of all in the magnets Fe and FeSn, at 1.7 and 2.6 times the measured."}, "notes": ["BoltzTraP2 interpolated the bands from 966 irreducible k-points. The sums over the Fermi surface are at 300 K, without spin–orbit coupling. The plasma frequency is Drude's, unscreened. All electrons are taken to have one mean free path λ, which isn't calculated. Correlations that make electrons heavier are left out."], "structure": {"cell": {"a": 3.155, "c": 14.146}, "sites": [["Hf", "2g", 0, 0, 0.3344], ["Ta", "2h", "1/3", "2/3", 0.1555], ["Al", "1a", 0, 0, 0], ["Al", "1d", "1/3", "2/3", 0.5], ["C", "2i", "2/3", "1/3", 0.2421]], "relaxed_in": "r²SCAN", "starting_structure": "a calculated one, made by putting other elements into a structure from the Materials Project or the Crystallography Open Database and relaxing it with the learned potential PET-OMat"}, "values": {"plasma_frequency_eV": 3.55, "rms_fermi_velocity_1e5_m_per_s": 4.66, "resistivity_times_mean_free_path_1e-16_ohm_m2": 20.3, "lowest_plasma_frequency_eV": 3.06, "highest_plasma_frequency_eV": 3.76, "resistivity_times_mean_free_path_along_best_axis_1e-16_ohm_m2": 19.9, "resistivity_times_mean_free_path_along_worst_axis_1e-16_ohm_m2": 21.2}, "ground_state": {"method": "r²SCAN", "program": "dft", "energy_above_hull_meV_per_atom": 33, "magnetic_order": "none"}, "notes_on_the_results": {"notes": ["The plasma frequency is 3.76 eV in the ab plane and 3.06 along c, with a root mean square of 3.55. On their own k-mesh, these sums have 0.34 states per eV and atom at the Fermi level.", "The resistivity times λ is 19.9 × 10⁻¹⁶ Ω m² in the ab plane and 21.2 along c, with a harmonic mean of 20.3."]}, "run_times": {"this_property": ["r²SCAN single point with band energies, 2 runs (8 atoms, 441 k-points): 18 s (bands at 81 k-points) and 26 s (bands at 144 k-points) on 4 vCPUs (AMD EPYC).", "r²SCAN single point with band energies, 5 runs (8 atoms, 441 k-points): from 12 s (bands at 340 k-points) to 23 s (bands at 966 k-points) on 16 vCPUs (AMD EPYC), summing to 81 s.", "BoltzTraP2, band interpolation and Boltzmann transport, 4 runs (8 atoms, 5 bands): from 4 s (81 irreducible k-points) to 8 s (966 irreducible k-points) on 4 vCPUs (AMD EPYC), summing to 21 s.", "Together these used 26 vCPU-minutes."]}}